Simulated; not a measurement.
{"formula": "Y2HfN3", "space_group": "P-3m1", "property": "optical response and colour of a metal", "method": {"name": "r²SCAN", "program": "dft", "known_error": "In our tests on 21 metals, its reflectance near 633 nm missed the measured one by 4 percentage points in the median, but by 19 to 28 in copper, TiN and AuAl₂, and in an earlier test by 38 in VN."}, "notes": ["The spectrum is that of independent particles, without local fields or spin–orbit coupling. The free electrons' damping isn't calculated, but taken as 0.1 eV. The transitions between bands are smeared by 0.1 eV, and their lifetimes, which would smooth peaks and dips, are left out.", "A reflectance is a flat surface's at normal incidence, and the colour is that of its mirror reflection in daylight. They and ε are means over polarisations. The film is free-standing and has that mean ε, and the sunlight is AM1.5G. The sphere is far smaller than the wavelength, and a value for a range is a mean over photon energy. The dip is the lowest clear local minimum from 390 to 750 nm, and its place is only rough.", "The lowest plasmon is taken as the first energy at which ε₁ rises through zero with an ε₂ under 2, or under 5 if that zero is sharp. The strongest peak of energy loss can lie far higher."], "values": {"unscreened_plasma_energy_of_free_electrons_eV": 5.19, "least_unscreened_plasma_energy_over_polarisations_eV": 4.65, "polarisation_of_plasmon_and_onset": "across c", "lowest_plasmon_eV": 2.04, "interband_onset_eV": null, "width_of_clear_window_above_plasmon_eV": 0.72, "reflectance_percent": {"450 nm": 15, "550 nm": 2, "633 nm": 51, "650 nm": 61}, "permittivity_at_633_nm": {"ε1": -0.98, "ε2": 0.71}, "dip_in_reflectance": {"wavelength_nm": 550, "reflectance_percent": 2}, "interband_ε2": {"0.5 eV": 17, "0.75 eV": 3.6, "1 eV": 1.5, "1.25 eV": 0.79, "1.5 eV": 0.53, "2 eV": 0.35, "3 eV": 2.0, "5 eV": 3.8}, "plasmonic_quality_−ε1/ε2_at_633_nm": 1.4, "colour_CIELAB": {"L*": 40, "a*": 58, "b*": -7, "C*": 58}, "sunlight_absorbed_by_an_opaque_piece_percent": 41, "daylight_through_a_10_nm_film_percent": 94, "width_of_hyperbolic_range_eV": 0.0, "absorption_of_a_small_sphere_in_water_um2_per_um3": {"400 to 700 nm": 15, "700 to 1350 nm": 30}, "mean_interband_ε2_from_800_to_2500_nm": 3.0}, "structure": {"cell": {"a": 3.346, "c": 8.304}, "sites": [["Y", "2d", "1/3", "2/3", 0.3306], ["Hf", "1a", 0, 0, 0], ["N", "1b", 0, 0, 0.5], ["N", "2d", "1/3", "2/3", 0.8531]], "relaxed_in": "r²SCAN", "starting_structure": "a calculated one from the Open Quantum Materials Database"}, "ground_state": {"method": "r²SCAN", "program": "dft", "energy_above_hull_meV_per_atom": 9, "magnetic_order": "none"}, "notes_on_the_results": {"notes": ["The free electrons' plasma energy is 5.19 eV (5.4 across c and 4.6 along c). The plasmon is given for light polarised across c, where the crystal conducts best. With the transitions between bands, the lowest plasmon lies at 2.04 eV, where that polarisation's ε₁ rises through zero and ε₂, with the free electrons' part, is 0.71. By axis, the lowest plasmons are: 2.04 eV across c and 2.13 eV along c.", "Up to 8 eV, the mean ε₂ of the transitions between bands has a local peak of 4.6 at 3.9 eV. For light polarised across c, the ε₂ of the transitions between bands is already over 1 at 0.3 eV, the lowest energy that is looked at, so no onset is given. But it falls under 1 higher up. Counting only energies below 5 eV, it stays there longest from 0.78 eV, and that stretch ends at 2.76 eV. It stays under 1 from the plasmon up to 2.76 eV, which is a clear window of 0.72 eV.", "At 633 nm, by axis, ε is −0.69 + 0.76i across c and −1.6 + 0.62i along c. Depending on the polarisation, it reflects 42% across c and 69% along c, a contrast of 27 points.", "Between 0.5 and 5 eV, a small sphere of it in water absorbs with its most prominent peak at 1.71 eV, where its cross-section for each volume is 152 μm² per μm³ and ε is −3.3 + 0.99i for the polarisation that absorbs most. The sphere's plasmon needs ε₁ near −3.5 and a small ε₂.", "From 2.04 eV to 2.13 eV, ε₁ is negative for one polarisation and positive for another. But to count as hyperbolic it has to be larger in size than ε₂ in both, and no such range is 0.05 eV wide. Within that stretch it comes nearest at 2.09 eV, where ε is 0.42 + 0.67i across c and −0.37 + 0.51i along c."]}, "run_times": {"this_property": ["r²SCAN single point with independent-particle optics (6 atoms, 882 k-points, 41 empty bands): 3.0 min on 4 vCPUs (AMD EPYC)."]}}